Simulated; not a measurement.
{"formula": "Rb2CuBrCl3", "space_group": "Aea2", "property": "orbital make-up of the electronic states", "method": {"name": "r²SCAN+U+rVV10 (U = 3 eV on Cu), with Löwdin's projections of the states", "program": "our DFT code", "known_error": "In our tests on eleven compounds of Cr to Ni, VASP's U, which acts on other orbitals than our DFT code's, gave the d states 1 to 9 points more of the valence edge, in one made the lowest empty state another band's, and moved the d states' centre up by up to 0.4 eV and the anion's p down by up to 0.6 in the five where those were compared, while another choice of orbitals often changes a share by 10 to 60% of itself."}, "notes": ["Our DFT code projects the states on free atoms' orbitals, made orthogonal by Löwdin's method, and our own script averages over energy, so counts and shares are approximate.", "A shell's centre is the mean energy of the middle 80% of its filled states, over all its element's atoms, and its marks are the means around their 10% and 90% points. Its count includes its share of the bonds, so a formally empty shell has one too.", "Energies are from the valence-band top, and states are counted down to −12 eV, or −17 for Rb 4p, Br 4p and Cl 3p. A shell may have gaps between its marks, so its centre is a mean and needn't be a level. Weight in a distant band can pull a mark far out, and the centre too.", "The U lowers the filled states of the shell that it acts on and raises the empty ones, so these figures depend on its size.", "The shares of the highest filled and the lowest empty state are means over any states that are degenerate with them. Those within 0.3 eV can differ, since a flatter band nearby can outweigh that state.", "The rest of the states lies in shells that aren't named, such as most elements' outer s, or in no orbital, as between the atoms. Most metals' empty p shells aren't projected on, so their neighbours' counts and shares take in part of that weight.", "These states are calculated without spin–orbit coupling, which would split Br 4p and Rb 4p.", "The remaining notes are on the crystal's structure and ground state.", "In our tests on five chlorides and bromides, the gap in r²SCAN with a U was up to 1.5 eV too narrow.", "r²SCAN+U+rVV10 can choose the wrong magnetic order, or give one to a crystal that really has none."], "caution": "The crystal's structure or ground state is in some doubt; see the notes after the results.", "values": {"filled_shells": {"Rb 4p": {"electrons_per_atom": 6.0, "centre_eV": -9.16, "lower_mark_eV": -9.2, "upper_mark_eV": -9.1}, "Cu 3d": {"electrons_per_atom": 9.4, "centre_eV": -3.42, "lower_mark_eV": -4.6, "upper_mark_eV": -1.6}, "Br 4p": {"electrons_per_atom": 5.6, "centre_eV": -1.25, "lower_mark_eV": -3.0, "upper_mark_eV": -0.5}, "Cl 3p": {"electrons_per_atom": 5.7, "centre_eV": -1.85, "lower_mark_eV": -4.0, "upper_mark_eV": -0.7}}, "shares_within_0.3_eV_of_the_valence_band_top_percent": {"Cl 3p": 55, "Br 4p": 27, "Cu 3d": 16, "the rest": 2}, "shares_within_0.3_eV_of_the_conduction_band_bottom_percent": {"Cu 3d": 50, "Cl 3p": 32, "Br 4p": 14, "the rest": 4}, "shares_of_the_highest_filled_state_percent": {"Cl 3p": 69, "Cu 3d": 21, "Br 4p": 9, "the rest": 2}, "shares_of_the_lowest_empty_state_percent": {"Cu 3d": 52, "Cl 3p": 29, "Br 4p": 14, "the rest": 5}, "other_spins_edge_below_the_valence_band_top_eV": 0.43, "other_spins_edge_above_the_conduction_band_bottom_eV": 3.38, "top_and_bottom_have_opposite_spins": true}, "structure": {"cell": {"a": 7.103, "b": 7.103, "c": 15.915}, "sites": [["Rb", "4a", 0, 0, 0], ["Rb", "4a", 0, 0, 0.2733], ["Cu", "4a", 0, 0, 0.6308], ["Br", "4a", 0, 0, 0.79], ["Cl", "4a", 0, 0, 0.4827], ["Cl", "8b", 0.2251, 0.2251, 0.6336]], "relaxed_in": "r²SCAN+U+rVV10 (U = 3 eV on Cu)", "starting_structure": "a calculated one from the Materials Project"}, "ground_state": {"method": "r²SCAN+U+rVV10", "program": "our DFT code", "energy_above_hull_meV_per_atom": 2, "magnetic_order": "ferromagnetic", "kind_of_order_is_decided_in_this_method": false}, "notes_on_the_results": {"notes": ["The highest energy at which Rb 4p holds most of the states is −9.05 eV, and the next band begins 3.50 eV above that.", "The remaining notes are on the crystal's structure and ground state.", "The magnetic order is undecided, since the lowest states are too close to rank with confidence.", "The electrons with a U may settle in several states, and this is the lowest that a search found in this cell."]}, "run_times": {"this_property": ["Our DFT code, r²SCAN+U+rVV10 single point with density of states (14 atoms, 4×4×4 k-mesh, 648-point k-mesh for the density of states, spin-polarised): 1.8 min on 16 vCPUs (AMD EPYC)."]}}